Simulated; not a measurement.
{"formula": "Li4Ca2MgSi2N6", "space_group": "C2/m", "property": "point defect", "of": {"defect": "Al on Mg's site"}, "method": {"name": "HSE06 supercell at one k-point, with the atoms held where r²SCAN left them after a search in PBEsol, and corrected for its size", "program": "VASP 6.6.1, with our DFT code for the band gap and the permittivities, and pydefect 0.10.1 for the correction"}, "notes": ["Charges from +1 to −1 were calculated, in a supercell of 90 atoms whose images lie 9.8 Å apart. There, at one mean-value k-point, away from Γ, VASP relaxed eleven defect structures with PBEsol, and then, with r²SCAN, the best at each charge that the defect held. A relaxation stops, often at its first step in the second functional, once it is predicted to gain under 4 meV more in the first or 8 meV in the second, and that gain is counted. One that runs out of steps may have up to 50 meV left. The size correction (after Kumagai and Oba) uses a static permittivity of 10 to 31 by axis.", "Only the nearest neighbours are listed, so longer bonds may be left out.", "The remaining notes are on the crystal's structure and ground state.", "The gap in r²SCAN is typically 20 to 30% too narrow, by our tests."], "caution": "Some of these results are doubtful; see the notes after them.", "values": {"host_band_gap_eV": 4.59, "stable_charges": null, "transition_levels": [{"charges": "+1/-1", "above_valence_band_eV": null, "below_conduction_band_eV": null}]}, "structure": {"cell": {"a": 5.876, "b": 9.774, "c": 5.597, "beta": 94.88}, "sites": [["Li", "8j", 0.1611, 0.1711, 0.6244], ["Ca", "4g", 0, 0.3221, 0], ["Mg", "2a", 0, 0, 0], ["Si", "4i", 0.3213, 0, 0.3674], ["N", "4i", 0.378, 0, 0.6873], ["N", "8j", 0.1776, 0.1442, 0.2521]], "relaxed_in": "r²SCAN", "starting_structure": "a calculated one from the Materials Project"}, "ground_state": {"method": "r²SCAN", "program": "our DFT code", "energy_above_hull_meV_per_atom": 0, "magnetic_order": "none"}, "notes_on_the_results": {"notes": ["VASP then ran HSE06 on two of the defect's structures and on the perfect cell, with the atoms held. Those are the states that were stable in r²SCAN or might become so, and the hybrid hasn't tested any other charge. The valence-band top is the perfect cell's highest level, moved by r²SCAN's step from its k-point to the true top, and the gap of 4.6 eV is HSE06's by our DFT code.", "As the Fermi level rises through the gap, the defect's charge seems to go from +1 to −1. (+1/−1) isn't settled: at a charge of 0, the search for a trapped electron found only one that has at most a quarter of its orbital on any one atom, and whose depth this method can't give. Such a carrier can still be a small polaron that one atom shares with its neighbours. By r²SCAN or r²SCAN+rVV10, with the self-interaction taken out, most that we examined had over two thirds of their orbital on seven atoms. Whatever that state's energy, the charges +1 and −1 cross 4.13 eV above the valence-band top and 0.46 eV below the conduction-band bottom, so the donor level is at least that deep. The charge of −1 may not be stable at all, since the state at a charge of 0 may lie lower.", "Counting from the valence-band top, the study from r²SCAN's energies, in the same gap, has (+1/−1) unsettled at 4.15 eV. Not all of that study's levels are settled.", "At a charge of +1, it has 4 N at 2.04 Å and 2 Si at 2.64 Å, where Mg had 4 N at 2.19 Å and 2 Si at 2.67 Å. At a charge of −1, it has 4 N at 2.20 to 2.23 Å, 2 Si at 2.59 to 2.77 Å and 2 Li at 2.68 Å, where Mg had 4 N at 2.19 Å and 2 Si at 2.67 Å, and lies 0.3 Å off the site.", "HSE06 often makes so wide a gap too narrow, by a few tenths of an eV or, in the widest, by over 2 eV, so levels may lie further from one edge or both than is given, and one just inside the true gap may be missed."], "on_the_method": {"known_error": "Twenty donors' levels were 0.13 eV from measured ones on average, but the eight deeper than 0.1 eV were 0.3 off and the worst 1.2."}}, "run_times": {"this_property": ["Our DFT code, r²SCAN single point (15 atoms, 60 k-points): 8 s on 4 vCPUs (AMD EPYC).", "Our DFT code, HSE06 single point with band energies (15 atoms, 36 k-points, bands at 5 k-points): 34 s on 16 vCPUs (AMD EPYC).", "Our DFT code, r²SCAN single point with band energies (15 atoms, 126 k-points, bands at 4 k-points): 12 s on 4 vCPUs (AMD EPYC).", "Our DFT code, r²SCAN DFPT Γ-point phonons, permittivity and Born charges with their ground state (15 atoms, 60 k-points, further k-points of its own for the field's response): 26 s on 16 vCPUs (AMD EPYC).", "Our DFT code, r²SCAN DFPT Γ-point phonons with their ground state (15 atoms, 240 k-points): 39 s on 16 vCPUs (AMD EPYC).", "pydefect, finite-size charge corrections, 17 runs: 2 to 4 s each on 4 vCPUs, summing to 37 s.", "Its runs, timed or not, include those on the perfect crystal, and the semilocal search for the defect's structures."]}}